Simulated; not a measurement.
{"formula": "Ca3Cu3Zn", "space_group": "C2/m", "property": "relaxed structure and formation energy", "method": {"name": "r²SCAN", "program": "dft", "known_error": "On alloys and other crystals with few anions or none in our tests, it missed measured formation enthalpies by 0.05 eV per atom and volumes by 1.5% on average. Its competing phases and elements may have used any of our builds. Put on one zero, their energies agreed within 0.13 meV per atom in nine of ten, but about one magnetic run in fifty ended in another state."}, "notes": ["A learned potential took the relaxation's first steps, and DFT finished it. No distortion of lower symmetry was looked for, except any that an order of spins or orbitals brings, so the crystal may be unstable against one.", "The hull is built from a list of measured and predicted phases of these elements, in the same method. Most of those were relaxed by a learned potential and then loosely by DFT, which in a few left the potential's cell as it was.", "In our tests the cohesive energies of 22 transition metals missed by 0.4 eV per atom on average, and a compound carries its elements' errors in proportion.", "The states at the Fermi level are averaged over about 0.1 eV.", "A label such as Ca1 counts that element's sites, in the structure's order.", "The formation energy is relative to fcc Ca, fcc Cu and hcp Zn."], "values": {"formation_energy_eV_per_atom": -0.146, "energy_above_hull_meV_per_atom": 13, "cohesive_energy_eV_per_atom": 2.92, "band_gap_eV": 0.0, "states_at_fermi_level_per_eV_per_atom": 0.5, "unenhanced_sommerfeld_coefficient_mJ_per_K2_per_mol_of_atoms": 1.18, "density_g_per_cm3": 4.08, "volume_Å3_per_atom": 21.87, "magnetic_order": "none", "dimensions_of_bonding": 3, "is_polar": false, "nearest_neighbours_Å": {"Cu–Cu": 2.43, "Cu–Zn": 2.5, "Ca–Cu": 2.98}, "neighbours": {"Ca1": "7 Cu at 2.98 to 3.37 Å, 4 Zn (2 at 3.05, 1 at 3.13 and 1 at 3.18 Å) and 4 Ca (1 at 3.65, 2 at 3.70 and 1 at 3.72 Å)", "Ca2": "7 Cu at 3.00 to 3.21 Å and 6 Ca (2 at 3.68, 2 at 3.77 and 2 at 3.78 Å)", "Ca3": "6 Cu at 2.99 to 3.23 Å, 2 Zn at 3.26 Å and 6 Ca at 3.68 to 3.78 Å", "Cu1": "3 Zn (2 at 2.50 and 1 at 2.68 Å), 1 Cu at 2.55 Å and 6 Ca at 2.98 to 3.37 Å", "Cu2": "2 Cu at 2.43 and 2.44 Å (120° apart) and 7 Ca at 3.00 to 3.21 Å", "Cu3": "1 Cu at 2.43 Å, 1 Zn at 2.55 Å (Cu–Cu–Zn 123°) and 7 Ca at 2.99 to 3.23 Å", "Zn": "4 Cu (2 at 2.50, 1 at 2.55 and 1 at 2.68 Å) and 6 Ca at 3.05 to 3.26 Å"}, "shortest_distances_of_other_pairs_Å": {"Zn–Zn": 3.5}, "lowest_mixture_of_other_formulas": [{"formula": "CaCu", "space_group": "P2_1/m", "share_of_atoms": 0.429, "formation_energy_eV_per_atom": -0.108, "structure_is_from": "the Materials Project"}, {"formula": "Ca3Cu4Zn2", "space_group": "C2/m", "share_of_atoms": 0.321, "formation_energy_eV_per_atom": -0.188, "structure_is_from": "OQMD"}, {"formula": "Ca3Cu2Zn2", "space_group": "Pbcm", "share_of_atoms": 0.25, "formation_energy_eV_per_atom": -0.201, "structure_is_by_analogy": true}], "energy_above_that_mixture_meV_per_atom": 11}, "structure": {"cell": {"a": 10.67, "b": 4.251, "c": 14.428, "beta": 110.69}, "sites": [["Ca", "4i", 0.0347, 0, 0.385], ["Ca", "4i", 0.1048, 0, 0.9225], ["Ca", "4i", 0.2529, 0, 0.2331], ["Cu", "4i", 0.3723, 0, 0.4616], ["Cu", "4i", 0.4054, 0, 0.9218], ["Cu", "4i", 0.4436, 0, 0.7653], ["Zn", "4i", 0.2537, 0, 0.5972]], "relaxed_in": "r²SCAN", "before_relaxation": {"source": "a calculated one from the Alexandria database", "space_group": "C2/m", "cell": {"a": 10.704, "b": 4.316, "c": 14.484, "beta": 110.68}, "sites": [["Ca", "4i", 0.0333, 0, 0.3849], ["Ca", "4i", 0.1052, 0, 0.9226], ["Ca", "4i", 0.2507, 0, 0.2323], ["Cu", "4i", 0.3715, 0, 0.46], ["Cu", "4i", 0.4021, 0, 0.9219], ["Cu", "4i", 0.4493, 0, 0.7664], ["Zn", "4i", 0.2546, 0, 0.5973]]}}, "notes_on_the_results": {"notes": ["The crystal lies 13 meV per atom above another structure of this formula, one built by analogy with a form of La₃Cu₃Zn, in space group Cmcm. That structure has a formation energy of −0.159 eV per atom and 21.5 Å³ per atom, and is listed with 14 atoms in its primitive cell. On its own mesh of k-points, that structure's gap is zero in r²SCAN.", "The relaxed crystal is itself among the listed phases, one from Alexandria.", "No lower state came from starting with parallel or opposed spins."]}, "run_times": {"relaxation_and_ground_state": ["The learned potential PET-MAD, first guess at the structure, which DFT may not use (14 atoms): 19 s on 4 vCPUs (AMD EPYC).", "r²SCAN single point, 12 runs (14 atoms): from 19 s (120 k-points, light settings) to 3.0 min (288 k-points) on 4 vCPUs, summing to 13 min.", "r²SCAN single point (28 atoms, 60 k-points, spin-polarised, light settings): 45 s on 16 vCPUs (AMD EPYC).", "r²SCAN relaxation (14 atoms, 144 k-points, 5 steps): 77 s on 4 vCPUs (Intel Xeon Platinum 8488C).", "r²SCAN single point with band energies (14 atoms, 144 k-points, bands at 236 k-points): 97 s on 4 vCPUs (Intel Xeon 6975P-C).", "Together these used 77 vCPU-minutes."]}}